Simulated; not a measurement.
{"formula": "Mg8Pt2Ga", "space_group": "C2/m", "property": "plasma frequency and Fermi velocity", "method": {"name": "r²SCAN", "program": "The DFT code and BoltzTraP2 26.3.1", "known_error": "In our tests on 28 metals, its plasma frequencies missed the measured ones by 13% in the median and were mostly too high, most of all in the magnets Fe and FeSn, at 1.7 and 2.6 times the measured."}, "notes": ["BoltzTraP2 interpolated the bands from 2071 irreducible k-points. The sums over the Fermi surface are at 300 K, without spin–orbit coupling. The plasma frequency is Drude's, unscreened. All electrons are taken to have one mean free path λ, which isn't calculated. Correlations that make electrons heavier are left out."], "values": {"plasma_frequency_eV": 5.0, "rms_fermi_velocity_1e5_m_per_s": 7.89, "resistivity_times_mean_free_path_1e-16_ohm_m2": 16.6, "lowest_plasma_frequency_eV": 4.22, "highest_plasma_frequency_eV": 5.38, "resistivity_times_mean_free_path_along_best_axis_1e-16_ohm_m2": 14.0, "resistivity_times_mean_free_path_along_worst_axis_1e-16_ohm_m2": 22.8}, "structure": {"cell": {"a": 15.422, "b": 4.491, "c": 6.567, "beta": 113.11}, "sites": [["Mg", "4i", 0.1082, 0, 0.4496], ["Mg", "4i", 0.1717, 0, 0.936], ["Mg", "4i", 0.3089, 0, 0.7231], ["Mg", "4i", 0.4769, 0, 0.2433], ["Pt", "4i", 0.3212, 0, 0.3249], ["Ga", "2a", 0, 0, 0]], "relaxed_in": "r²SCAN", "starting_structure": "a calculated one from the Alexandria database"}, "ground_state": {"method": "r²SCAN", "program": "dft", "energy_above_hull_meV_per_atom": 20, "magnetic_order": "none"}, "notes_on_the_results": {"notes": ["The plasma frequency is 5.38 eV along b, 5.30 at 4° from the normal to the ab plane and 4.22 at 4° from a, with a root mean square of 5.00. On their own k-mesh, these sums have 0.29 states per eV and atom at the Fermi level.", "The resistivity times λ is 14.0 × 10⁻¹⁶ Ω m² along b, 15.2 at 8° from the normal to the ab plane and 22.8 at 8° from a, with a harmonic mean of 16.6."]}, "run_times": {"this_property": ["r²SCAN single point with band energies, 8 runs (11 atoms, 243 k-points): from 9 s (bands at 112 k-points) to 23 s (bands at 1,035 k-points) on 16 vCPUs (AMD EPYC), summing to 2.1 min.", "BoltzTraP2, band interpolation and Boltzmann transport, 4 runs (11 atoms, 7 bands): from 12 s (112 irreducible k-points) to 30 s (2,071 irreducible k-points) on 4 vCPUs (AMD EPYC), summing to 78 s.", "Together these used 39 vCPU-minutes."]}}